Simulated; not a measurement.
{"formula": "C11H10BF2IN2", "space_group": "P-1", "property": "orbital make-up of the electronic states", "method": {"name": "r²SCAN+rVV10, with Löwdin's projections of the states", "program": "our DFT code", "known_error": "In our tests on 61 crystals, our DFT code and VASP agreed within 0.05 eV on a centre and 1 point on a share nine times in ten, but another choice of orbitals often changes a share by 10 to 60% of itself, and typically moves a centre by 0.1 eV, or by 0.3 for an early metal's d and 0.7 for a metal's p."}, "notes": ["Our DFT code projects the states on free atoms' orbitals, made orthogonal by Löwdin's method, and our own script averages over energy, so counts and shares are approximate.", "A shell's centre is the mean energy of the middle 80% of its filled states, over all its element's atoms, and its marks are the means around their 10% and 90% points. Its count includes its share of the bonds, so a formally empty shell has one too.", "Energies are from the valence-band top, and states are counted down to −12 eV. A shell may have gaps between its marks, so its centre is a mean and needn't be a level. Weight in a distant band can pull a mark far out, and the centre too.", "The shares of the highest filled and the lowest empty state are means over any states that are degenerate with them. Those within 0.3 eV can differ, since a flatter band nearby can outweigh that state.", "The rest of the states lies in shells that aren't named, such as most elements' outer s, or in no orbital, as between the atoms.", "These states are calculated without spin–orbit coupling, which would split I 5p."], "caution": "Some of these results are doubtful; see the notes after them.", "values": {"filled_shells": {"C 2p": {"electrons_per_atom": 2.8, "centre_eV": -5.1, "lower_mark_eV": -9.1, "upper_mark_eV": -1.2}, "H 1s": {"electrons_per_atom": 0.7, "centre_eV": -5.83, "lower_mark_eV": -9.7, "upper_mark_eV": -3.8}, "B 2p": {"electrons_per_atom": 1.1, "centre_eV": -6.98, "lower_mark_eV": -9.4, "upper_mark_eV": -4.8}, "N 2p": {"electrons_per_atom": 3.5, "centre_eV": -5.66, "lower_mark_eV": -10.0, "upper_mark_eV": -1.3}, "I 5p": {"electrons_per_atom": 4.9, "centre_eV": -2.15, "lower_mark_eV": -4.8, "upper_mark_eV": -0.7}, "F 2p": {"electrons_per_atom": 5.5, "centre_eV": -4.96, "lower_mark_eV": -7.6, "upper_mark_eV": -3.4}}, "shares_within_0.3_eV_of_the_valence_band_top_percent": {"C 2p": 83, "I 5p": 12, "N 2p": 2, "H 1s": 2, "the rest": 1}, "shares_within_0.3_eV_of_the_conduction_band_bottom_percent": {"C 2p": 85, "N 2p": 8, "H 1s": 4, "F 2p": 1, "B 2p": 1, "the rest": 2}, "shares_of_the_highest_filled_state_percent": {"C 2p": 73, "I 5p": 22, "N 2p": 3, "H 1s": 1, "the rest": 1}, "shares_of_the_lowest_empty_state_percent": {"C 2p": 85, "N 2p": 6, "H 1s": 5, "B 2p": 1, "F 2p": 1, "the rest": 2}}, "structure": {"cell": {"a": 7.241, "b": 8.464, "c": 9.979, "alpha": 95.06, "beta": 93.26, "gamma": 113.36}, "sites": [["C", "2i", 0.0104, 0.1853, 0.3082], ["C", "2i", 0.021, 0.7294, 0.7993], ["C", "2i", 0.0642, 0.448, 0.2427], ["C", "2i", 0.149, 0.4674, 0.3762], ["C", "2i", 0.2597, 0.6172, 0.465], ["C", "2i", 0.3417, 0.6085, 0.59], ["C", "2i", 0.4193, 0.4821, 0.7561], ["C", "2i", 0.4239, 0.3427, 0.8342], ["C", "2i", 0.477, 0.0681, 0.3116], ["C", "2i", 0.4628, 0.7436, 0.693], ["C", "2i", 0.489, 0.3373, 0.2045], ["H", "2i", 0.0347, 0.9515, 0.6854], ["H", "2i", 0.0664, 0.5517, 0.1863], ["H", "2i", 0.2814, 0.7418, 0.4334], ["H", "2i", 0.279, 0.279, 0.8757], ["H", "2i", 0.3164, 0.0041, 0.3255], ["H", "2i", 0.3955, 0.2754, 0.111], ["H", "2i", 0.4473, 0.2428, 0.7697], ["H", "2i", 0.4366, 0.9581, 0.6066], ["H", "2i", 0.5035, 0.0092, 0.2166], ["H", "2i", 0.4563, 0.6047, 0.0827], ["B", "2i", 0.1752, 0.2708, 0.5568], ["N", "2i", 0.1129, 0.3048, 0.414], ["N", "2i", 0.3177, 0.4496, 0.6327], ["I", "2i", 0.1672, 0.8467, 0.9889], ["F", "2i", 0.0048, 0.1989, 0.6277], ["F", "2i", 0.2694, 0.1563, 0.5464]], "relaxed_in": "r²SCAN+rVV10", "starting_structure": "a measured one from the Crystallography Open Database"}, "ground_state": {"method": "r²SCAN+rVV10", "program": "our DFT code", "energy_above_hull_meV_per_atom": 215, "magnetic_order": "none"}, "notes_on_the_results": {"notes": ["What a shell has below the lowest energy that is counted, as in the 2s bands of N, O and F, is left out, so its count can be short. That limit may run through a band here, so the marks and centres of N 2p may depend on it.", "The remaining notes are on the crystal's structure and ground state.", "Its volume ends 5% smaller than in the measured structure from which it began. The calculation leaves out thermal and zero-point expansion.", "In our tests on crystals of molecules, so narrow a gap in r²SCAN+rVV10 was typically 25 to 40% narrower than HSE06's, which may itself be too narrow."]}, "run_times": {"this_property": ["Our DFT code, r²SCAN+rVV10 single point with density of states (54 atoms, 48 k-points, 432-point k-mesh for the density of states): 2.2 min on 16 vCPUs (AMD EPYC)."]}}